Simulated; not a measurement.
{"formula": "KSrTiF6", "space_group": "Imma", "property": "relaxed structure and formation energy", "method": {"name": "r²SCAN+U (U = 1.4 eV on Ti)", "program": "dft", "known_error": "On oxides and halides with a U in our tests, it missed measured formation enthalpies by 0.03 eV per atom and volumes by 1% on average. Its competing phases and elements may have used any of our builds. Put on one zero, their energies agreed within 0.13 meV per atom in nine of ten, but about one magnetic run in fifty ended in another state."}, "notes": ["The hull is built from a list of measured and predicted phases of these elements, in the same method. Most of those were relaxed by a learned potential and then loosely by DFT, which in a few left the potential's cell as it was.", "The energies of the metals with a U, and of O₂, F₂ and Cl₂, each have a shift that is fitted to measured formation enthalpies.", "In our tests on fluorides of Cr and Co, the method favoured the metal's higher valence by about 0.2 eV per metal atom, which bears on the energy above the hull.", "A label such as F1 counts that element's sites, in the structure's order.", "The formation energy is relative to bcc K, fcc Sr (ferromagnetic in r²SCAN, unlike the real metal; the moments lower that metal by about 8 meV per Sr atom), Ti's fitted energy and F₂'s fitted energy.", "Our list of phases has no other structure of this formula, so none was compared.", "In our tests on five chlorides and bromides, the gap in r²SCAN with a U was up to 1.5 eV too narrow. We have tested no fluoride, whose gap may be several eV too narrow.", "r²SCAN+U can choose the wrong magnetic order, or give one to a crystal that really has none.", "A U can give moments to a compound with one d electron that really has none, as it does the metal SrVO₃, and VO₂, whose ions really pair."], "caution": "Some of these results are doubtful; see the notes after them.", "structure": {"cell": {"a": 7.473, "b": 7.796, "c": 10.184}, "sites": [["K", "4e", 0, 0.25, 0.5964], ["Sr", "4a", 0, 0, 0], ["Ti", "4c", 0.25, 0.25, 0.25], ["F", "4e", 0, 0.25, 0.1705], ["F", "4e", 0, 0.25, 0.8681], ["F", "16j", 0.2102, 0.0703, 0.3787]], "relaxed_in": "r²SCAN+U (U = 1.4 eV on Ti)", "before_relaxation": {"source": "a calculated one from the Alexandria database", "space_group": "Imma", "cell": {"a": 7.595, "b": 7.889, "c": 10.327}, "sites": [["K", "4e", 0, 0.25, 0.6004], ["Sr", "4a", 0, 0, 0], ["Ti", "4c", 0.25, 0.25, 0.25], ["F", "4e", 0, 0.25, 0.1748], ["F", "4e", 0, 0.25, 0.8698], ["F", "16j", 0.2127, 0.0718, 0.3789]]}}, "values": {"formation_energy_eV_per_atom": -3.716, "energy_above_hull_meV_per_atom": 68, "band_gap_eV": 2.03, "gap_is_direct": false, "least_direct_gap_eV": 2.04, "density_g_per_cm3": 3.23, "volume_Å3_per_atom": 16.48, "magnetic_order": "ferromagnetic", "kind_of_order_is_decided_in_this_method": false, "net_moment_μB_per_formula_unit": 1.0, "dimensions_of_bonding": 3, "is_polar": false, "nearest_neighbours_Å": {"Ti–F": 1.94, "Sr–F": 2.37, "K–F": 2.77}, "neighbours": {"K": "9 F (1 at 2.77, 4 at 2.96 and 4 at 3.06 Å)", "Sr": "8 F (2 at 2.37, 4 at 2.55 and 2 at 2.61 Å)", "Ti": "6 F (4 at 1.94 and 2 at 2.04 Å) [TiF₆ octahedron, angles 83 to 97°]", "F1": "2 Ti at 2.04 Å (133° apart) and 2 Sr at 2.61 Å", "F2": "2 Sr at 2.37 Å (111° apart) and 1 K at 2.77 Å", "F3": "1 Ti at 1.94 Å, 1 Sr at 2.55 Å and 2 K at 2.96 and 3.06 Å"}, "shortest_distances_of_other_pairs_Å": {"Sr–Ti": 3.71, "Ti–Ti": 3.74, "Sr–Sr": 3.9, "K–Ti": 3.99}, "lowest_mixture_of_other_formulas": [{"formula": "KTiF4", "space_group": "Pnma", "share_of_atoms": 0.667, "formation_energy_eV_per_atom": -3.549, "structure_is_from": "the Materials Project"}, {"formula": "SrF2", "space_group": "Fm-3m", "share_of_atoms": 0.333, "formation_energy_eV_per_atom": -4.254, "structure_is_from": "the Materials Project"}], "energy_above_that_mixture_meV_per_atom": 68}, "notes_on_the_results": {"notes": ["DFT reaches this structure both by itself and after a learned potential has taken the relaxation's first steps. No distortion of lower symmetry was looked for, except any that an order of spins or orbitals brings, so the crystal may be unstable against one.", "Through its 8 F, Sr shares edges with 2 Sr and 4 Ti. Through its 6 F, Ti shares edges with 4 Sr, and corners with 2 Ti (Ti–F–Ti 133°). That count leaves out K.", "The magnetic order is undecided, since the lowest states are too close to rank with confidence.", "Occupations of the d shells' natural orbitals, out of 1 for each spin, with U = 1.4 eV on Ti: Ti, majority 0.99, 0.21, 0.16, 0.11, 0.09 and minority 0.19, 0.15, 0.10, 0.08, 0.07.", "The electrons with a U may settle in several states, and this is the lowest that a search found in this cell.", "The band gap is indirect, from the zone-boundary point k = (0.5, 0, 0.5) to the zone-boundary point k = (0, 0, 1). Both edges of the gap belong to the majority spin. The least direct gap within one spin lies at the zone-boundary point k = (0, 0, 1). Here k is in the reciprocal axes of the conventional cell."]}, "run_times": {"relaxation_and_ground_state": ["The learned potential PET-MAD, first guess at the structure, which DFT may not use (18 atoms): 12 s on 4 vCPUs (AMD EPYC).", "r²SCAN+U single point, 13 runs (18 atoms): from 9 s (3×3×3 k-mesh, light settings) to 27 s (4×4×4 k-mesh, spin-polarised, light settings) on 4 vCPUs (Intel Xeon), summing to 4.1 min.", "r²SCAN+U single point, 10 runs (spin-polarised): from 14 s (36 atoms, 24 k-points, light settings) to 62 s (36 atoms, 64 k-points) on 16 vCPUs (Intel Xeon), summing to 4.8 min.", "r²SCAN+U search for the lowest filling of the orbitals, 3 runs (18 atoms, 2×2×2 k-mesh, spin-polarised, light settings): 15 s to 3.5 min each on 4 vCPUs (Intel Xeon), summing to 6.0 min.", "r²SCAN+U relaxation, 2 runs (18 atoms, spin-polarised): 13 s (45 k-points, 6 steps) and 18 s (3×3×3 k-mesh, 5 steps) on 16 vCPUs (Intel Xeon).", "r²SCAN+U single point with band energies, 2 runs (18 atoms, 128 k-points, spin-polarised): 21 s (bands at 19 k-points) and 58 s (bands at 54 k-points) on 16 vCPUs (Intel Xeon).", "Together these used 2.5 vCPU-hours."]}}